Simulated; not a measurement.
{"formula": "Na2ZnSiO4", "space_group": "Pna2_1", "property": "Raman spectrum", "method": {"name": "harmonic modes at Γ, from force constants, Born charges and Raman tensors by perturbation theory in r²SCAN, with Placzek's formula for a powder's areas at 532 nm and 300 K, off resonance", "program": "The DFT code, with our own scripts for the modes, their symmetries and their areas", "known_error": "In our tests on 40 insulators, half of 110 measured Raman lines were met within 1.4%, and nine in ten within 7%; the line of largest area was the one that is measured strongest in 8 of 10 crystals (whose spectra we took from memory), and no efficiency was set against a measured one."}, "notes": ["Strongest means of largest area. Widths aren't calculated, and a narrow line may stand taller.", "Only a few kinds of bond are examined in naming a mode's motion, so it may also stretch others.", "Polar modes are given at their transverse frequencies, with only the Raman area that is scattered within about 15 cm⁻¹ of those. Their longitudinal and oblique waves scatter at other frequencies, and are left out of the lines, the total and the shares.", "Stability away from Γ wasn't calculated.", "The remaining notes are on the crystal's structure and ground state.", "The gap in r²SCAN is typically 20 to 30% too narrow, by our tests."], "caution": "Some of these results are doubtful; see the notes after them.", "structure": {"cell": {"a": 10.816, "b": 5.229, "c": 7.087}, "sites": [["Na", "4a", 0.0921, 0.2525, 0], ["Na", "4a", 0.1571, 0.7883, 0.2468], ["Zn", "4a", 0.1564, 0.7982, 0.7493], ["Si", "4a", 0.094, 0.3034, 0.498], ["O", "4a", 0.0533, 0.7623, 0.9727], ["O", "4a", 0.1094, 0.6132, 0.5248], ["O", "4a", 0.1455, 0.1649, 0.689], ["O", "4a", 0.1694, 0.2196, 0.3067]], "relaxed_in": "r²SCAN", "starting_structure": "a calculated one from the Materials Project"}, "values": {"lines_allowed_by_symmetry": 93, "strongest_line_cm-1": 385, "strongest_line_percent_of_area": 29, "strongest_line_efficiency_1e-9_per_cm_per_sr": 21, "total_efficiency_1e-9_per_cm_per_sr": 72, "lines": [{"frequency_cm-1": 59, "symmetry": "B2", "area_percent_of_strongest": 3, "kinetic_energy_and_motion": "Zn 33%, Na 33%, O 33%"}, {"frequency_cm-1": 59, "symmetry": "A1", "area_percent_of_strongest": 9, "kinetic_energy_and_motion": "Na 54%, Zn 26%"}, {"frequency_cm-1": 71, "symmetry": "B1", "area_percent_of_strongest": "<1", "kinetic_energy_and_motion": "Na 33%, Zn 30%, O 25%"}, {"frequency_cm-1": 81, "symmetry": "A2", "area_percent_of_strongest": "<1", "kinetic_energy_and_motion": "O 46%, Na 38%"}, {"frequency_cm-1": 85, "symmetry": "A2", "area_percent_of_strongest": "<1", "kinetic_energy_and_motion": "Na 72%"}, {"frequency_cm-1": 86, "symmetry": "A1", "area_percent_of_strongest": 4, "kinetic_energy_and_motion": "O 61%, Na 22%"}, {"frequency_cm-1": 93, "symmetry": "A2", "area_percent_of_strongest": "<1", "kinetic_energy_and_motion": "Zn 38%, O 30%, Na 22%"}, {"frequency_cm-1": 95, "symmetry": "B1", "area_percent_of_strongest": "<1", "kinetic_energy_and_motion": "Na 59%, O 23%, Zn 16%"}, {"frequency_cm-1": 100, "symmetry": "B2", "area_percent_of_strongest": 2, "kinetic_energy_and_motion": "Na 63%, O 30%"}, {"frequency_cm-1": 117, "symmetry": "B1", "area_percent_of_strongest": "<1", "kinetic_energy_and_motion": "O 45%, Zn 26%, Na 23%"}, {"frequency_cm-1": 120, "symmetry": "A2", "area_percent_of_strongest": "<1", "kinetic_energy_and_motion": "O 37%, Na 34%, Zn 28%"}, {"frequency_cm-1": 122, "symmetry": "B1", "area_percent_of_strongest": "<1", "kinetic_energy_and_motion": "O 46%, Na 31%"}, {"frequency_cm-1": 125, "symmetry": "A1", "area_percent_of_strongest": 2, "kinetic_energy_and_motion": "Na 43%, Zn 32%, O 17%"}, {"frequency_cm-1": 126, "symmetry": "B2", "area_percent_of_strongest": 1, "kinetic_energy_and_motion": "Na 58%, O 37%"}, {"frequency_cm-1": 132, "symmetry": "B2", "area_percent_of_strongest": "<1", "kinetic_energy_and_motion": "Zn 66%, O 16%"}, {"frequency_cm-1": 142, "symmetry": "A2", "area_percent_of_strongest": 1, "kinetic_energy_and_motion": "Zn 49%, Na 30%, O 18%"}, {"frequency_cm-1": 146, "symmetry": "A1", "area_percent_of_strongest": 14, "kinetic_energy_and_motion": "Zn 43%, O 29%, Na 23%"}, {"frequency_cm-1": 163, "symmetry": "A2", "area_percent_of_strongest": "<1", "kinetic_energy_and_motion": "Zn 64%, O 31%"}, {"frequency_cm-1": 163, "symmetry": "B2", "area_percent_of_strongest": 1, "kinetic_energy_and_motion": "O 41%, Na 31%, Zn 19%"}, {"frequency_cm-1": 176, "symmetry": "A1", "area_percent_of_strongest": 8, "kinetic_energy_and_motion": "Na 44%, O 29%, Zn 15%"}, {"frequency_cm-1": 179, "symmetry": "A2", "area_percent_of_strongest": "<1", "kinetic_energy_and_motion": "Na 47%, O 33%, Si 16%"}, {"frequency_cm-1": 180, "symmetry": "B1", "area_percent_of_strongest": 5, "kinetic_energy_and_motion": "Na 36%, Zn 32%, O 32%"}, {"frequency_cm-1": 183, "symmetry": "A1", "area_percent_of_strongest": 4, "kinetic_energy_and_motion": "Na 45%, Zn 26%, O 25%"}, {"frequency_cm-1": 185, "symmetry": "B1", "area_percent_of_strongest": "<1", "kinetic_energy_and_motion": "Na 61%, Zn 25%"}, {"frequency_cm-1": 185, "symmetry": "B2", "area_percent_of_strongest": "<1", "kinetic_energy_and_motion": "Na 61%, O 20%"}, {"frequency_cm-1": 198, "symmetry": "A2", "area_percent_of_strongest": "<1", "kinetic_energy_and_motion": "Na 65%, O 19%"}, {"frequency_cm-1": 200, "symmetry": "A1", "area_percent_of_strongest": 4, "kinetic_energy_and_motion": "Na 61%, O 23%"}, {"frequency_cm-1": 204, "symmetry": "B1", "area_percent_of_strongest": "<1", "kinetic_energy_and_motion": "Na 56%, Zn 22%, O 22%"}, {"frequency_cm-1": 208, "symmetry": "B2", "area_percent_of_strongest": "<1", "kinetic_energy_and_motion": "Na 70%, Zn 25%"}, {"frequency_cm-1": 214, "symmetry": "A1", "area_percent_of_strongest": 2, "kinetic_energy_and_motion": "Na 64%, Zn 25%"}, {"frequency_cm-1": 216, "symmetry": "A2", "area_percent_of_strongest": "<1", "kinetic_energy_and_motion": "Na 53%, O 32%"}, {"frequency_cm-1": 225, "symmetry": "B2", "area_percent_of_strongest": 1, "kinetic_energy_and_motion": "Na 35%, Zn 34%, O 25%"}, {"frequency_cm-1": 236, "symmetry": "A2", "area_percent_of_strongest": "<1", "kinetic_energy_and_motion": "Na 60%, O 17%"}, {"frequency_cm-1": 236, "symmetry": "B1", "area_percent_of_strongest": "<1", "kinetic_energy_and_motion": "Na 67%, Zn 22%"}, {"frequency_cm-1": 247, "symmetry": "B1", "area_percent_of_strongest": "<1", "kinetic_energy_and_motion": "O 44%, Na 42%"}, {"frequency_cm-1": 251, "symmetry": "A1", "area_percent_of_strongest": 1, "kinetic_energy_and_motion": "Na 65%, O 18%, Zn 17%"}, {"frequency_cm-1": 255, "symmetry": "B2", "area_percent_of_strongest": "<1", "kinetic_energy_and_motion": "Na 60%, O 22%"}, {"frequency_cm-1": 259, "symmetry": "A1", "area_percent_of_strongest": "<1", "kinetic_energy_and_motion": "Na 63%, O 29%"}, {"frequency_cm-1": 260, "symmetry": "A2", "area_percent_of_strongest": "<1", "kinetic_energy_and_motion": "Na 62%, O 33%"}, {"frequency_cm-1": 261, "symmetry": "B2", "area_percent_of_strongest": "<1", "kinetic_energy_and_motion": "Na 51%, O 43%"}, {"frequency_cm-1": 266, "symmetry": "A1", "area_percent_of_strongest": 2, "kinetic_energy_and_motion": "O 45%, Na 36%"}, {"frequency_cm-1": 266, "symmetry": "B1", "area_percent_of_strongest": 1, "kinetic_energy_and_motion": "Na 63%, O 30%"}, {"frequency_cm-1": 276, "symmetry": "A2", "area_percent_of_strongest": "<1", "kinetic_energy_and_motion": "Na 43%, O 41%"}, {"frequency_cm-1": 278, "symmetry": "B1", "area_percent_of_strongest": "<1", "kinetic_energy_and_motion": "Na 61%, Zn 24%"}, {"frequency_cm-1": 291, "symmetry": "B2", "area_percent_of_strongest": "<1", "kinetic_energy_and_motion": "O 40%, Na 39%"}, {"frequency_cm-1": 295, "symmetry": "B1", "area_percent_of_strongest": "<1", "kinetic_energy_and_motion": "O 45%, Si 19%, Zn 18%"}, {"frequency_cm-1": 310, "symmetry": "A1", "area_percent_of_strongest": 3, "kinetic_energy_and_motion": "O 39%, Na 29%, Zn 17%"}, {"frequency_cm-1": 311, "symmetry": "B2", "area_percent_of_strongest": "<1", "kinetic_energy_and_motion": "O 41%, Na 24%, Si 22%"}, {"frequency_cm-1": 331, "symmetry": "A2", "area_percent_of_strongest": "<1", "kinetic_energy_and_motion": "O 35%, Na 30%, Zn 19%"}, {"frequency_cm-1": 342, "symmetry": "B1", "area_percent_of_strongest": "<1", "kinetic_energy_and_motion": "O 71%, Si 20%"}, {"frequency_cm-1": 343, "symmetry": "B2", "area_percent_of_strongest": "<1", "kinetic_energy_and_motion": "O 63%, Na 20%"}, {"frequency_cm-1": 348, "symmetry": "A1", "area_percent_of_strongest": 1, "kinetic_energy_and_motion": "O 77%"}, {"frequency_cm-1": 353, "symmetry": "A1", "area_percent_of_strongest": 2, "kinetic_energy_and_motion": "O 72%"}, {"frequency_cm-1": 358, "symmetry": "B2", "area_percent_of_strongest": "<1", "kinetic_energy_and_motion": "O 84%; bends SiO₄ groups"}, {"frequency_cm-1": 358, "symmetry": "A2", "area_percent_of_strongest": "<1", "kinetic_energy_and_motion": "O 61%, Na 17%"}, {"frequency_cm-1": 361, "symmetry": "A2", "area_percent_of_strongest": "<1", "kinetic_energy_and_motion": "O 80%, Na 16%; bends SiO₄ groups"}, {"frequency_cm-1": 364, "symmetry": "B1", "area_percent_of_strongest": "<1", "kinetic_energy_and_motion": "O 78%"}, {"frequency_cm-1": 374, "symmetry": "B1", "area_percent_of_strongest": 3, "kinetic_energy_and_motion": "O 84%; bends SiO₄ groups"}, {"frequency_cm-1": 378, "symmetry": "B2", "area_percent_of_strongest": 4, "kinetic_energy_and_motion": "O 75%; turns SiO₄ groups"}, {"frequency_cm-1": 380, "symmetry": "A2", "area_percent_of_strongest": "<1", "kinetic_energy_and_motion": "O 81%; turns SiO₄ groups"}, {"frequency_cm-1": 385, "symmetry": "A1", "area_percent_of_strongest": 100, "kinetic_energy_and_motion": "O 94%; turns SiO₄ groups"}, {"frequency_cm-1": 459, "symmetry": "B2", "area_percent_of_strongest": "<1", "kinetic_energy_and_motion": "O 89%; bends SiO₄ groups"}, {"frequency_cm-1": 460, "symmetry": "B1", "area_percent_of_strongest": "<1", "kinetic_energy_and_motion": "O 85%; bends SiO₄ groups"}, {"frequency_cm-1": 463, "symmetry": "A1", "area_percent_of_strongest": "<1", "kinetic_energy_and_motion": "O 90%; bends SiO₄ groups"}, {"frequency_cm-1": 473, "symmetry": "A2", "area_percent_of_strongest": "<1", "kinetic_energy_and_motion": "O 92%; bends SiO₄ groups"}, {"frequency_cm-1": 520, "symmetry": "A1", "area_percent_of_strongest": 18, "kinetic_energy_and_motion": "O 73%, Si 23%; bends SiO₄ groups"}, {"frequency_cm-1": 525, "symmetry": "A2", "area_percent_of_strongest": "<1", "kinetic_energy_and_motion": "O 74%, Si 25%; bends SiO₄ groups"}, {"frequency_cm-1": 527, "symmetry": "B2", "area_percent_of_strongest": "<1", "kinetic_energy_and_motion": "O 71%, Si 23%; bends SiO₄ groups"}, {"frequency_cm-1": 528, "symmetry": "B1", "area_percent_of_strongest": 1, "kinetic_energy_and_motion": "O 72%, Si 21%; bends SiO₄ groups"}, {"frequency_cm-1": 532, "symmetry": "B1", "area_percent_of_strongest": "<1", "kinetic_energy_and_motion": "O 71%, Si 28%; bends SiO₄ groups"}, {"frequency_cm-1": 538, "symmetry": "B2", "area_percent_of_strongest": "<1", "kinetic_energy_and_motion": "O 79%, Si 18%; bends SiO₄ groups"}, {"frequency_cm-1": 539, "symmetry": "A1", "area_percent_of_strongest": 2, "kinetic_energy_and_motion": "O 72%, Si 25%; bends SiO₄ groups"}, {"frequency_cm-1": 554, "symmetry": "A2", "area_percent_of_strongest": "<1", "kinetic_energy_and_motion": "O 73%, Si 20%; bends SiO₄ groups"}, {"frequency_cm-1": 558, "symmetry": "A1", "area_percent_of_strongest": "<1", "kinetic_energy_and_motion": "O 75%, Si 20%; bends SiO₄ groups"}, {"frequency_cm-1": 563, "symmetry": "A2", "area_percent_of_strongest": "<1", "kinetic_energy_and_motion": "O 79%, Si 16%; bends SiO₄ groups"}, {"frequency_cm-1": 580, "symmetry": "B2", "area_percent_of_strongest": "<1", "kinetic_energy_and_motion": "O 81%, Si 17%; bends SiO₄ groups"}, {"frequency_cm-1": 585, "symmetry": "B1", "area_percent_of_strongest": "<1", "kinetic_energy_and_motion": "O 84%; bends SiO₄ groups"}, {"frequency_cm-1": 851, "symmetry": "B2", "area_percent_of_strongest": "<1", "kinetic_energy_and_motion": "O 96%; stretches Si–O symmetrically"}, {"frequency_cm-1": 851, "symmetry": "B1", "area_percent_of_strongest": "<1", "kinetic_energy_and_motion": "O 98%; stretches Si–O symmetrically"}, {"frequency_cm-1": 856, "symmetry": "A2", "area_percent_of_strongest": "<1", "kinetic_energy_and_motion": "O 96%; stretches Si–O symmetrically"}, {"frequency_cm-1": 858, "symmetry": "A1", "area_percent_of_strongest": 86, "kinetic_energy_and_motion": "O 97%; stretches Si–O symmetrically"}, {"frequency_cm-1": 875, "symmetry": "A1", "area_percent_of_strongest": 7, "kinetic_energy_and_motion": "O 59%, Si 41%; stretches Si–O antisymmetrically"}, {"frequency_cm-1": 882, "symmetry": "B2", "area_percent_of_strongest": 3, "kinetic_energy_and_motion": "O 62%, Si 38%; stretches Si–O antisymmetrically"}, {"frequency_cm-1": 886, "symmetry": "A1", "area_percent_of_strongest": 12, "kinetic_energy_and_motion": "O 60%, Si 40%; stretches Si–O antisymmetrically"}, {"frequency_cm-1": 893, "symmetry": "A2", "area_percent_of_strongest": "<1", "kinetic_energy_and_motion": "O 60%, Si 40%; stretches Si–O antisymmetrically"}, {"frequency_cm-1": 893, "symmetry": "B1", "area_percent_of_strongest": 3, "kinetic_energy_and_motion": "O 58%, Si 42%; stretches Si–O antisymmetrically"}, {"frequency_cm-1": 898, "symmetry": "A2", "area_percent_of_strongest": 2, "kinetic_energy_and_motion": "O 59%, Si 41%; stretches Si–O antisymmetrically"}, {"frequency_cm-1": 898, "symmetry": "B1", "area_percent_of_strongest": "<1", "kinetic_energy_and_motion": "O 60%, Si 40%; stretches Si–O antisymmetrically"}, {"frequency_cm-1": 903, "symmetry": "A1", "area_percent_of_strongest": 4, "kinetic_energy_and_motion": "O 60%, Si 40%; stretches Si–O antisymmetrically"}, {"frequency_cm-1": 903, "symmetry": "B2", "area_percent_of_strongest": 5, "kinetic_energy_and_motion": "O 58%, Si 42%; stretches Si–O antisymmetrically"}, {"frequency_cm-1": 949, "symmetry": "A2", "area_percent_of_strongest": "<1", "kinetic_energy_and_motion": "O 60%, Si 40%; stretches Si–O antisymmetrically"}, {"frequency_cm-1": 966, "symmetry": "B1", "area_percent_of_strongest": 5, "kinetic_energy_and_motion": "O 60%, Si 40%; stretches Si–O antisymmetrically"}, {"frequency_cm-1": 994, "symmetry": "B2", "area_percent_of_strongest": "<1", "kinetic_energy_and_motion": "O 59%, Si 40%; stretches Si–O antisymmetrically"}], "optical_modes_by_where_symmetry_allows_them": {"Raman": "24A2", "Raman and infrared": "23A1 + 23B1 + 23B2"}, "mean_electronic_permittivity": 2.63}, "ground_state": {"method": "r²SCAN", "program": "dft", "energy_above_hull_meV_per_atom": 0, "magnetic_order": "none"}, "notes_on_the_results": {"notes": ["The line at 858 cm⁻¹ is 86% as strong as the strongest, so a small error could make them change places.", "In the vibration at 385 cm⁻¹, with the largest move of an atom taken as 0.1 Å, the first-order changes of length include +0.02 to +0.09 Å for Zn–O (1.93 to 1.97 Å long, and changing most at 1.97) and −0.11 to +0.01 Å for Na–O (2.23 to 2.60 Å long, and changing most at 2.23).", "For the three strongest lines, the sites with at least 15% of the kinetic energy are: O3 (26%), O4 (26%), O2 (25%) and O1 (17%) in the A1 line at 385 cm⁻¹; O4 (39%), O1 (25%), O2 (18%) and O3 (15%) in the A1 line at 858 cm⁻¹; O1 (31%), Si (23%) and O2 (17%) in the A1 line at 520 cm⁻¹. An element's sites are numbered in the structure's order."]}, "run_times": {"this_property": ["r²SCAN DFPT Γ-point phonons, permittivity and Born charges with their ground state (32 atoms, 36 k-points, further k-points of its own for the field's response): 3.0 min on 16 vCPUs (Intel Xeon).", "r²SCAN DFPT Raman tensors and χ⁽²⁾ with their ground state (32 atoms, 18 k-points, 60-point k-mesh for the density and further k-points of its own for the field's response): 5.1 min on 16 vCPUs (Intel Xeon).", "Together these used 2.2 vCPU-hours."]}}